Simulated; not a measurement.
{"material": "amorphous Ti₆₉Nb₁₇Ge₁₄ oxide", "family": "optical oxide films and glasses", "design": {"base": "Ti", "second": "Ge", "second_percent": 14, "third": "Nb", "third_percent": 17, "fourth": null, "fourth_percent": 0}, "nominal_atomic_percent": {"Ge": 4.54, "Nb": 5.51, "O": 67.59, "Ti": 22.37}, "method": "The learned potential PET-MAD-S 1.6 cooled 6 melts of about 100 atoms (starting temperature 2900 to 3600 K) at 64 to 80 K/ps, with its pressure corrected to DFT's, to 45% of their starting temperature, and then to 300 K in a few ps. r²SCAN+rVV10 then relaxed each glass's atoms and volume at 0 K. Springs kept the hot anions from pairing. So fast a quench leaves more disorder than a real glass has, and the composition may really crystallise or unmix. VASP then calculated the cells in r²SCAN+rVV10 at one k-point, without spin. A cell counts as relaxed if no force is over 0.15 eV/Å. A learned potential proposes how the ions follow a strain or a field, and directions in which it slides are pinned. That can leave one cell's modulus a fifth too high. The moduli are Voigt's averages, an upper bound. Neighbours are counted within 1.32 times the cation's usual distance to its three nearest anions, and their means are over the cations. The mean bond length averages each kind of bond's median. The formation energy is from the elements' crystals and molecules, whose runs had their own cutoff and k-meshes, with no correction. The electrons' responses are plain r²SCAN's. The spectrum is of independent electrons on a finer mesh, with the empty bands raised by HSE06's shift. Tauc's line is fitted where α is 30,000 to 200,000 per cm, and no gap is given where it ends well below the cells' lowest transitions. The index is at 633 nm, from ε∞ in a finite field, with that spectrum's dispersion.", "check_against_measurements": {"summary": "Against measurements on dense films and bulk glasses of oxides and oxynitrides, this method's mean error, and its root-mean-square error in a change, were: density 1% low and 5% (45 cases); Young's modulus 18% low and 21% (29 cases); index 1% high and 3% (34 cases); dielectric constant κ 3% low and 37% (76 cases); Tauc gap 13% low and 23% (31 cases, and 1 with no value). Over amorphous materials of all sorts, they were 1% high and 2% for 50 bond lengths, and 1% high and 13% for 53 coordination numbers. No formation energy or thermal conductivity was compared.", "properties": {"density": {"bar": "met", "least_change_taken_as_resolved": "12%"}, "Young's modulus": {"bar": "missed, with an error in a change of 21% (23% among films), against a bar of 11% and 64% for predicting no change", "least_change_taken_as_resolved": "26%"}, "refractive index": {"bar": "missed, with an error in a change of 4.1% among films, against a bar of 3.5% and 19% for predicting no change", "least_change_taken_as_resolved": "7%"}, "dielectric constant κ": {"bar": "missed, with an error in a change of 37% (45% among films), against a bar of 15% and 90% for predicting no change", "least_change_taken_as_resolved": "57%"}, "Tauc gap": {"bar": "missed, with an error in a change of 23%, against a bar of 9% and 39% for predicting no change", "least_change_taken_as_resolved": "26%"}, "mean bond length": {"bar": "missed, with an error in a change of 2.7% among films, against a bar of 2% and 22% for predicting no change", "least_change_taken_as_resolved": "4%"}, "mean coordination number": {"bar": "missed, with an error in a change of 13% (15% among films), against a bar of 10% and 69% for predicting no change", "least_change_taken_as_resolved": "17%"}}}, "density_g_per_cm3": {"mean": 4.078, "standard_error": 0.039, "cells": 6}, "youngs_modulus_gpa": {"mean": 101.02, "standard_error": 2.509, "cells": 6}, "refractive_index": {"mean": 2.274, "standard_error": 0.017, "cells": 4}, "static_dielectric_constant": {"mean": 23.83, "standard_error": 0.421, "cells": 4}, "tauc_gap_ev": {"mean": 4.077, "standard_error": 0.02, "cells": 4}, "mean_coordination": {"mean": 5.381, "standard_error": 0.038, "cells": 6}, "mean_bond_length_angstrom": {"mean": 1.92, "standard_error": 0.003, "cells": 6}, "formation_energy_ev_per_atom": {"mean": -2.988, "standard_error": 0.006, "cells": 6}, "reuss_lower_bound_on_youngs_modulus_gpa": 90.268, "neighbours": {"Ge": {"O": {"number": 4.37, "median_distance_angstrom": 1.768}}, "Nb": {"O": {"number": 5.853, "median_distance_angstrom": 1.982}}, "O": {"Ge": {"number": 0.291, "median_distance_angstrom": 1.768}, "Nb": {"number": 0.491, "median_distance_angstrom": 1.982}, "Ti": {"number": 1.795, "median_distance_angstrom": 1.928}}, "Ti": {"O": {"number": 5.466, "median_distance_angstrom": 1.928}}}, "spectrum": {"note": "Near and below the gap it includes the defect states that so fast a quench leaves.", "photon_energy_ev": [3.1, 3.6, 4.1, 4.6, 5.1, 5.6, 6.1, 6.6, 7.1], "epsilon_2": [0.0, 0.0, 0.039, 1.217, 3.926, 6.018, 6.411, 5.949, 5.43]}, "notes_on_the_results": {"remarks": ["HSE06's highest filled and lowest empty levels at Γ, which may be a defect's, lie 3.96, 4.12, 4.06, 4.25 eV apart in the cells. It puts the six levels on each side of the gap 1.17 eV further apart, on average, than r²SCAN does.", "Tauc's line is fitted to the cells' mean r²SCAN spectrum of independent electrons, raised by that much, where α is 30,000 to 200,000 cm⁻¹. α first reaches 10,000 cm⁻¹ at 4.25 eV and 100,000 cm⁻¹ at 4.65 eV.", "The cells' own indices are 2.322, 2.264, 2.263, 2.245, and those cells' mean density is 4.068 g/cm³."]}, "run_times": ["melt and quench on the learned potential PET-MAD-S 1.6 (with VASP's single points, to correct its pressure), 6 runs (98 to 102 atoms): 7,779 to 10,566 s each on 4 vCPUs (AMD EPYC).", "r²SCAN+rVV10 relaxation in VASP, 6 runs (98 to 102 atoms): 965 to 2,760 s each on 16 vCPUs (AMD EPYC).", "r²SCAN response to a field in VASP, 4 runs (98 to 102 atoms): 1,740 to 2,277 s each on 16 vCPUs (AMD EPYC, Intel Xeon).", "r²SCAN+rVV10 force constants in VASP, 4 runs (98 to 102 atoms): 1,225 to 1,738 s each on 16 vCPUs (AMD EPYC).", "r²SCAN+rVV10 elastic constants in VASP, 6 runs (98 to 102 atoms): 1,862 to 3,244 s each on 16 vCPUs (AMD EPYC, Intel Xeon).", "HSE06 levels in VASP, 4 runs (98 to 102 atoms): 212 to 387 s each on 16 vCPUs (AMD EPYC, Intel Xeon).", "r²SCAN optical spectrum in VASP, 4 runs (98 to 102 atoms): 773 to 1,300 s each on 16 vCPUs (AMD EPYC, Intel Xeon)."]}